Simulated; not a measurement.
{"formula": "Ni2IrPd", "space_group": "R-3m", "property": "electric field gradients and quadrupole couplings", "method": {"name": "r²SCAN", "program": "our DFT code", "known_error": "These runs use our DFT code's usual PAW data, as the ground state did."}, "notes": ["The gradients are for atoms at rest. Vzz is the tensor's principal value of largest size. A coupling is the size of eQVzz/h, for the isotope's tabulated quadrupole moment Q (Stone, IAEA, INDC(NDS)-0833, 2021).", "Spin–orbit coupling is left out, which can move the gradients at and beside Ir. In our tests it moved some heavy elements' by next to nothing, and Bi's in Bi₂Se₃ by over half.", "The gradients are those of the magnetic state, whose order, uneven filling of the orbitals or slight distortion can give a site a gradient or an asymmetry that the structure's symmetry forbids. Where it makes a site's atoms differ, the largest is given. An NQR line leaves out the hyperfine field of that order, which would split it.", "The remaining notes are on the crystal's structure and ground state.", "r²SCAN can give a metal moments that are too large, or that the real one lacks, and can choose the wrong order."], "caution": "Some of these results are doubtful; see the notes after them.", "values": {"sites": {"Ni": {"Vzz_1e21_V_per_m2": -1.53, "asymmetry": 0.0, "isotope": "61Ni", "quadrupole_coupling_size_MHz": 6.01, "highest_NQR_line_MHz": 3.0}, "Ir": {"Vzz_1e21_V_per_m2": 8.49, "asymmetry": 0.0, "Vzz_axis": "along c", "isotope": "191Ir", "quadrupole_coupling_size_MHz": 167, "highest_NQR_line_MHz": 83.7}, "Pd": {"Vzz_1e21_V_per_m2": 4.54, "asymmetry": 0.0, "isotope": "105Pd", "quadrupole_coupling_size_MHz": 72.4, "highest_NQR_line_MHz": 21.7}}}, "structure": {"cell": {"a": 2.67, "c": 25.027}, "sites": [["Ni", "6c", 0, 0, 0.2512], ["Ir", "3a", 0, 0, 0], ["Pd", "3b", 0, 0, 0.5]], "relaxed_in": "r²SCAN", "starting_structure": "a calculated one from the Alexandria database"}, "ground_state": {"method": "r²SCAN", "program": "our DFT code", "energy_above_hull_meV_per_atom": 56, "magnetic_order": "antiferromagnetic"}, "notes_on_the_results": {"notes": ["At Ir, a coarser mesh of k-points changes the gradient by 14%.", "By Löwdin's projections in our DFT code, Ir's d orbitals hold 7.97 electrons, and dxy + dx²−y² − (dxz + dyz)/2 − dz² is −0.16, with z along the axis of Vzz. These counts move charge from anions to cations, so they compare only between sites with like neighbours, and to about 0.03 electron. A positive imbalance makes Vzz more positive, but uneven p orbitals, which aren't counted, often outweigh it.", "The gradient at Pd is what is left of large parts that cancel. In our repeats of gradients over 0.3 × 10²¹ V/m² that passed our other checks, our DFT code's and VASP's sizes differed by over a quarter at 3 of 36 sites of Pd.", "The gradient at Ir is less sure than the known error says.", "The gradient at Ni is less sure than the known error says. In our repeats of gradients over 0.3 × 10²¹ V/m² that passed our other checks, our DFT code's and VASP's sizes differed by over a quarter at 17 of 48 sites of Ni, against 4% of the sites of most other elements.", "At Ni and Pd, a coarser mesh of k-points may change the gradient by up to a quarter, or by 0.04 × 10²¹ V/m² where it is small."]}, "run_times": {"this_property": ["Our DFT code, r²SCAN single point with electric field gradients (8 atoms, 4,096 k-points, spin-polarised): 69 s on 16 vCPUs (Intel Xeon).", "Our DFT code, r²SCAN single point with electric field gradients on a coarser k-mesh as a check (8 atoms, 1,728 k-points, spin-polarised): 2.5 min on 4 vCPUs (Intel Xeon).", "Our DFT code, r²SCAN single point (8 atoms, 2,700 k-points, spin-polarised): 41 s on 16 vCPUs (AMD EPYC).", "Together these used 39 vCPU-minutes."]}}